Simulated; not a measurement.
{"subject": "A step of wet etching: the Si–O bond of Si(OH)₃–OSi(NH₂)₃, attacked in water by HF₂⁻, with 3 further water molecules", "context": "The cluster is a free molecule that stands for one site of silicon oxynitride, with no lattice to hold it. The etchant is met in buffered and dilute HF. Clusters and etchants are crossed systematically, so this needn't be a workable etch, and one step's rate isn't a film's etch rate.", "cluster_smiles": "N[Si](N)(N)[O:2][Si:1](O)(O)O", "etchant_smiles": "[F-:3].F", "numbered_atoms": "1 is the centre, 2 leaves it, and 3 or an atom like it attacks. Protons on N, O, S and halogens are free to move, so the names are of the starting forms.", "total_charge": -1, "method": {"search": "A learned potential (OrbMol-v2), with a correction for the solvent that we fitted to DFT, searched at random for the complexes, intermediates and saddles, with protons passing directly or by way of the other molecules. It kept only paths on which the named etchant breaks the named bond, though a water may bind the centre too, and which leave the cluster's other bonds whole. So an attack by another of the molecules, on another bond or on a capping group may be faster. Most of that search ran on a quicker network that we taught to copy the potential, which then refined the lowest. All structures are closed shells, so no path by way of radicals, or of the solid's own electrons and holes, was searched.", "structures_and_vibrations": "B3LYP-D4 in PySCF, in a C-PCM continuum of water with SMD's radii (but at least 2 Å for metals), then converged the lowest candidates, followed each saddle downhill to both its ends by relaxations in short steps, and gave the vibrations, by differences of its forces. Its basis is def2-SVP on H to F, and def2-TZVP on heavier atoms without the main groups' f functions, with diffuse functions on N, chalcogens and halogens. Every structure, vibration and energy here is from DFT or beyond. ", "energies": "Final energies are single points by PySCF, in the def2-TZVPD basis with density fitting, in SMD's continuum of water at 25 °C, with SMD18's radii for Br and I and at least 2 Å for each metal. Elements past Kr have def2's scalar-relativistic core potentials, and there is no other relativity, no spin–orbit coupling and no counterpoise correction. The second continuum is C-PCM, with 1.2 times the van der Waals radii (1.32 Å for H, and at least 2.4 Å for metals) and no surface tensions. The values in a vacuum are on the same structures. There most ions with two or more negative charges don't bind their last electrons, which only the basis holds in. CCSD(T) is a composite estimate of its basis limit in a vacuum, with ωB97M-V's solvation energy added: Hartree–Fock in quadruple zeta, MP2's correlation extrapolated from triple and quadruple zeta (both by PySCF), and Psi4's DLPNO-CCSD(T) less its local MP2 in triple zeta, with its normal cut-offs, but for a tight one on pairs and looser ones on triples. The bases are jun-cc-pV(n+d)Z for H, B to F and Al to Cl, cc-pwCVnZ for the d block, and aug-cc-pwCVnZ less its highest diffuse shell for the heavier p block, with core potentials from Cu on. The d block's outer cores and the heavier p block's d shells are correlated, and other cores are frozen. On 14 small reactions of ours, the local approximation was 0.014 eV (0.6% of their mean size) from canonical CCSD(T) on average, and at most 0.04 eV (3%), and bound every complex a little too weakly.", "charges_and_bond_orders": "Charges, Wiberg's bond orders (both in intrinsic atomic orbitals) and frontier levels are ωB97M-V's in SMD. Atoms are numbered by their lines in that point's own structure, and angles are in degrees.", "free_energies": "A free energy adds to each method's energy the zero-point and thermal terms of a rigid rotor and harmonic oscillator, with Grimme's free-rotor entropy for soft modes, at 1 mol/L. Each state is the lowest arrangement that was found for it, with no symmetry number or entropy of conformers, so values are for one bond. Changes of conformer and of hydrogen bonds, the moves of protons away from an intermediate's centre or within the reactants' and products' complexes, and a metal's uptake of water are all taken to be fast.", "barriers_and_rates": "The barrier is the largest rise in free energy along the path, from the separate reactants, their complex, or any intermediate that is reached before that rise's top. B3LYP-D4, with estimated thermal terms, judges which minima off the path are so reached. But where such a minimum seemed deep enough to raise the barrier, and its way in lay within about 30 kJ/mol of that top, ωB97M-V at 25 °C settles it for all methods. Every method's barrier is along the path that is lowest by ωB97M-V, which needn't be its own lowest. Rates are Eyring's, with no tunnelling or recrossing. The continuum is that of pure water at 25 °C at every temperature, which is a rough stand-in for a hot or concentrated bath, and its own entropy is counted in the energy. Bringing molecules together costs a gas's entropy here, so a barrier from the separate reactants probably grows too fast with temperature, by roughly 15 kJ/mol in 100 K, and these rates give no reliable activation energy."}, "known_errors": "These calculations missed their check against measurements, in every method. On 31 measured rates of molecules in water, ωB97M-V's barriers are 13 kJ/mol (17%) off on average, which is over a hundredfold in rate. It orders 49 of 53 clearly different pairs of molecules' rates rightly, but its differences are about as far off as the measured ones are large. Against 19 etch rates of Si, Ge and their compounds, each taken as one site's barrier, it's 27 kJ/mol (30%) off, and orders only 16 of 21 clear pairs rightly, so it doesn't predict selectivities. Its 22 activation energies are 30 kJ/mol (51%) too low on average. No molecule tested an oxidation, fluoride's attack on Si, or any bond of Si or Ge but Si–O, and nothing tested HfO₂, ZrO₂, a low-k film or any III–V compound but AlN. For Si–O bonds, ωB97M-V's barriers are 13 kJ/mol (19%) too high on average for four methylsiloxanes with H₃O⁺ and OH⁻, but 30 (30%) too low against six etch rates of silica. In our own tests, three new searches in place of the one, with an earlier and less thorough way of following them up, moved 102 barriers by 4 kJ/mol (6%) on average, 13 of them by over 10, and by at most 26. Converging and vibrating the structures again in a triple-zeta basis on every atom moved 21 smaller cases' barriers by 1.2 kJ/mol (1.4%) on average, and by at most 4. The forces leave out the grid's response. Adding it, on a finer grid, moved 34 structures' free energies by 0.3 kJ/mol on average (0.4% of a typical barrier), and by at most 3.", "separate_reactants": {"about": "The zero of every level is the cluster alone at 1 mol/L, and the etchant together with its waters at 1 mol/L, each in the continuum. The etchant's waters are arranged as in a further search, for forms with fewer hydrogen bonds, whose softer vibrations lower the free energy. ", "cluster": {"centre": "Si6", "centre's_charge": 1.95, "centre's_neighbours": [{"atoms": "Si6–O5", "group": "O(Si), which leaves", "length_ang": 1.632, "bond_order": 0.72, "charge": -1.03, "hydrogen_bonds_accepted": 0}, {"atoms": "Si6–O7", "group": "OH", "length_ang": 1.635, "bond_order": 0.75, "charge": -0.92, "hydrogen_bonds_accepted": 0, "angle_from_the_leaving_atom": 113}, {"atoms": "Si6–O8", "group": "OH", "length_ang": 1.639, "bond_order": 0.76, "charge": -0.94, "hydrogen_bonds_accepted": 0, "angle_from_the_leaving_atom": 107}, {"atoms": "Si6–O9", "group": "OH", "length_ang": 1.636, "bond_order": 0.75, "charge": -0.92, "hydrogen_bonds_accepted": 0, "angle_from_the_leaving_atom": 111}], "highest_filled_eV": -9.578, "lowest_empty_eV": 0.594}, "etchant_with_its_waters": {"molecules": "HF₂⁻ + 3 H₂O", "highest_filled_eV": -11.33, "imaginary_modes_counted_as_real_per_cm": ["52i"]}}, "mechanism": "associative: the centre takes a new group, and the bond breaks afterwards", "lowest_path_found": [{"point": "the reactants' complex", "molecules": "Si₂H₁₀N₃O₄⁺ + 2 F⁻ + 3 H₂O", "free_energy_at_25_C_kJ_per_mol": {"ωB97M-V": -1.8, "PBE0-D3(BJ)": -8.3, "r²SCAN-D4": -16.5, "LC-ωPBE-D3(BJ)": -0.7, "ωB97M-V in C-PCM": 6.8}, "energy_without_thermal_terms_by_ωB97M-V_kJ_per_mol": -91.6, "centre": "Si6", "centre's_charge": 1.94, "centre's_neighbours": [{"atoms": "Si6–O5", "group": "O(Si), which leaves", "length_ang": 1.641, "bond_order": 0.68, "charge": -1.02, "hydrogen_bonds_accepted": 0}, {"atoms": "Si6–O7", "group": "OH", "length_ang": 1.636, "bond_order": 0.75, "charge": -0.92, "hydrogen_bonds_accepted": 0, "angle_from_the_leaving_atom": 111}, {"atoms": "Si6–O8", "group": "OH", "length_ang": 1.625, "bond_order": 0.78, "charge": -0.95, "hydrogen_bonds_accepted": 0, "angle_from_the_leaving_atom": 109}, {"atoms": "Si6–O9", "group": "OH", "length_ang": 1.627, "bond_order": 0.78, "charge": -0.96, "hydrogen_bonds_accepted": 0, "angle_from_the_leaving_atom": 109}]}, {"point": "saddle 1", "what": "Between the two ends of its descents, Si6–F10 forms.", "unstable_mode_per_cm": "192i", "that_mode_mostly_changes": ["Si6–F10"], "free_energy_at_25_C_kJ_per_mol": {"ωB97M-V": 38.8, "PBE0-D3(BJ)": 42.3, "r²SCAN-D4": 30.3, "LC-ωPBE-D3(BJ)": 43.7, "ωB97M-V in C-PCM": 44.4}, "energy_without_thermal_terms_by_ωB97M-V_kJ_per_mol": -51.0, "centre": "Si6", "centre's_charge": 1.92, "centre's_neighbours": [{"atoms": "Si6–O5", "group": "O(Si), which leaves", "length_ang": 1.629, "bond_order": 0.69, "charge": -1.01, "hydrogen_bonds_accepted": 0}, {"atoms": "Si6–O7", "group": "OH", "length_ang": 1.659, "bond_order": 0.71, "charge": -0.89, "hydrogen_bonds_accepted": 1, "angle_from_the_leaving_atom": 118}, {"atoms": "Si6–O8", "group": "OH", "length_ang": 1.678, "bond_order": 0.66, "charge": -0.91, "hydrogen_bonds_accepted": 1, "angle_from_the_leaving_atom": 97}, {"atoms": "Si6–O9", "group": "OH", "length_ang": 1.649, "bond_order": 0.74, "charge": -0.92, "hydrogen_bonds_accepted": 0, "angle_from_the_leaving_atom": 117}, {"atoms": "Si6–F10", "group": "F", "length_ang": 2.247, "bond_order": 0.2, "charge": -0.7, "hydrogen_bonds_accepted": 1, "angle_from_the_leaving_atom": 84}]}, {"point": "intermediate 1", "what": "an adduct", "molecules": "Si₂H₁₀N₃O₄F + F⁻ + 3 H₂O", "free_energy_at_25_C_kJ_per_mol": {"ωB97M-V": 22.3, "PBE0-D3(BJ)": 24.7, "r²SCAN-D4": 12.3, "LC-ωPBE-D3(BJ)": 27.8, "ωB97M-V in C-PCM": 25.5}, "energy_without_thermal_terms_by_ωB97M-V_kJ_per_mol": -75.6, "centre": "Si6", "centre's_charge": 1.9, "centre's_neighbours": [{"atoms": "Si6–O5", "group": "O(Si), which leaves", "length_ang": 1.663, "bond_order": 0.64, "charge": -1.01, "hydrogen_bonds_accepted": 0}, {"atoms": "Si6–O7", "group": "OH", "length_ang": 1.678, "bond_order": 0.71, "charge": -0.92, "hydrogen_bonds_accepted": 0, "angle_from_the_leaving_atom": 121}, {"atoms": "Si6–O8", "group": "OH", "length_ang": 1.743, "bond_order": 0.57, "charge": -0.91, "hydrogen_bonds_accepted": 1, "angle_from_the_leaving_atom": 92}, {"atoms": "Si6–O9", "group": "OH", "length_ang": 1.692, "bond_order": 0.67, "charge": -0.89, "hydrogen_bonds_accepted": 1, "angle_from_the_leaving_atom": 119}, {"atoms": "Si6–F10", "group": "F", "length_ang": 1.785, "bond_order": 0.44, "charge": -0.65, "hydrogen_bonds_accepted": 1, "angle_from_the_leaving_atom": 88}]}, {"point": "saddle 2", "what": "Between the two ends of its descents, Si6–O5 breaks.", "unstable_mode_per_cm": "154i", "that_mode_mostly_changes": ["O5–Si6"], "free_energy_at_25_C_kJ_per_mol": {"ωB97M-V": 39.9, "PBE0-D3(BJ)": 40.0, "r²SCAN-D4": 27.5, "LC-ωPBE-D3(BJ)": 46.7, "ωB97M-V in C-PCM": 47.1}, "energy_without_thermal_terms_by_ωB97M-V_kJ_per_mol": -51.8, "centre": "Si6", "centre's_charge": 1.93, "centre's_neighbours": [{"atoms": "Si6–O5", "group": "O(Si), which leaves", "length_ang": 2.311, "bond_order": 0.21, "charge": -1.05, "hydrogen_bonds_accepted": 1}, {"atoms": "Si6–O7", "group": "OH", "length_ang": 1.655, "bond_order": 0.72, "charge": -0.93, "hydrogen_bonds_accepted": 0, "angle_from_the_leaving_atom": 78}, {"atoms": "Si6–O8", "group": "OH", "length_ang": 1.635, "bond_order": 0.76, "charge": -0.94, "hydrogen_bonds_accepted": 0, "angle_from_the_leaving_atom": 86}, {"atoms": "Si6–O9", "group": "OH", "length_ang": 1.641, "bond_order": 0.75, "charge": -0.94, "hydrogen_bonds_accepted": 0, "angle_from_the_leaving_atom": 88}, {"atoms": "Si6–F11", "group": "F", "length_ang": 1.655, "bond_order": 0.54, "charge": -0.64, "hydrogen_bonds_accepted": 0, "angle_from_the_leaving_atom": 173}]}, {"point": "the products' complex", "molecules": "SiH₇N₃O + SiH₃O₃F + F⁻ + 3 H₂O", "free_energy_at_25_C_kJ_per_mol": {"ωB97M-V": 20.8, "PBE0-D3(BJ)": 8.3, "r²SCAN-D4": -1.6, "LC-ωPBE-D3(BJ)": 22.6, "ωB97M-V in C-PCM": 25.7}, "energy_without_thermal_terms_by_ωB97M-V_kJ_per_mol": -66.5, "centre": "Si6", "centre's_charge": 1.97, "centre's_neighbours": [{"atoms": "Si6–O5", "group": "O(Si), which leaves", "length_ang": 3.563, "bond_order": 0, "charge": -1.02, "hydrogen_bonds_accepted": 3}, {"atoms": "Si6–O7", "group": "OH", "length_ang": 1.632, "bond_order": 0.75, "charge": -0.93, "hydrogen_bonds_accepted": 1}, {"atoms": "Si6–O8", "group": "OH", "length_ang": 1.617, "bond_order": 0.8, "charge": -0.97, "hydrogen_bonds_accepted": 0}, {"atoms": "Si6–O9", "group": "OH", "length_ang": 1.618, "bond_order": 0.8, "charge": -0.96, "hydrogen_bonds_accepted": 0}, {"atoms": "Si6–F11", "group": "F", "length_ang": 1.618, "bond_order": 0.6, "charge": -0.6, "hydrogen_bonds_accepted": 0}]}], "barrier": {"at_25_C_kJ_per_mol": {"ωB97M-V": 41.7, "PBE0-D3(BJ)": 50.6, "r²SCAN-D4": 46.7, "LC-ωPBE-D3(BJ)": 47.4, "ωB97M-V in C-PCM": 47.1}, "range_over_the_methods_kJ_per_mol": 8.9, "that_range_as_percent_of_ωB97M-V's_barrier": 21, "by_ωB97M-V_it_runs": "from the reactants' complex to saddle 2", "its_parts_by_ωB97M-V_kJ_per_mol": {"energy_in_a_vacuum": 58.4, "the_continuum": -18.5, "zero_point_energy": -0.5, "thermal_enthalpy": -1.4, "minus_T_times_entropy": 3.8}, "the_same_rise_by_the_structures'_B3LYP-D4_kJ_per_mol": 58.9}, "rates": [{"celsius": 25, "barrier_by_ωB97M-V_kJ_per_mol": 41.7, "log10_of_the_rate_per_second_with_1_mol_per_L_of_etchant": {"ωB97M-V": 5.5, "PBE0-D3(BJ)": 3.9, "r²SCAN-D4": 4.6, "LC-ωPBE-D3(BJ)": 4.5, "ωB97M-V in C-PCM": 4.5}, "log10_of_the_dilute_rate_constant_from_the_separate_reactants_by_ωB97M-V_L_per_mol_s": 5.8}, {"celsius": 80, "barrier_by_ωB97M-V_kJ_per_mol": 53.1, "log10_of_the_rate_per_second_with_1_mol_per_L_of_etchant": {"ωB97M-V": 5.0, "PBE0-D3(BJ)": 4.7, "r²SCAN-D4": 5.9, "LC-ωPBE-D3(BJ)": 4.0, "ωB97M-V in C-PCM": 4.0}}], "net_reaction": {"about": "That bond's reaction with the neutral reagent, between separate molecules in the continuum with no explicit water, each at 1 mol/L but for water, which is pure. Against eight measured equilibria, ωB97M-V's net reactions are 28 kJ/mol (109%) too favourable for the four in which HF replaces a borate's OH, and 6 (47%) off on average for the rest. Against the NBS tables (Wagman et al., J. Phys. Chem. Ref. Data 11, Suppl. 2, 1982), ωB97M-V in SMD hydrates a lone HF 14 kJ/mol (43%) too weakly, and a water 4 kJ/mol (16%) too strongly, which by itself makes the side with HF too high.", "smiles": "F + N[Si](N)(N)O[Si](O)(O)O >> N[Si](N)(N)O + O[Si](O)(O)F", "free_energy_at_25_C_kJ_per_mol": {"ωB97M-V": -28.2, "PBE0-D3(BJ)": -23.2, "r²SCAN-D4": -28.6, "LC-ωPBE-D3(BJ)": -23.5, "CCSD(T)": -28.8, "ωB97M-V in C-PCM": -26.4}, "energy_without_thermal_terms_by_ωB97M-V_kJ_per_mol": -11.2}, "other_saddles_or_held_points": {"about": "These are the structures' own B3LYP-D4 energies, with no thermal terms, above the reactants' complex. None is on the paths above.", "list": [{"between": ["the products' complex", "an adduct"], "is_a_saddle": true, "energy_kJ_per_mol": 72.3, "changing_bonds_ang": ["O–Si 2.20"]}, {"between": ["intermediate 1", "an adduct"], "is_a_saddle": true, "energy_kJ_per_mol": 78.9, "changing_bonds_ang": ["O–H 1.15", "F–H 1.22"]}]}, "starts_in_the_search": 10322, "series": ["Si(OH)₃ bound to another Si through O, in which what changes is the group that leaves", "Si(OH)₃–OSi(NH₂)₃ with each etchant"], "structures_ang": {"the separate cluster": ["N -0.229 -0.606 -2.475", "Si -0.112 0.302 -1.038", "N 0.829 1.681 -1.358", "N -1.522 0.916 -0.222", "O 0.503 -0.795 0.056", "Si 0.556 -0.918 1.683", "O 2.072 -0.787 2.280", "O -0.428 0.244 2.290", "O 0.147 -2.424 2.173", "H -0.582 -0.177 -3.327", "H -0.462 -1.596 -2.439", "H 1.677 1.617 -1.917", "H 0.871 2.460 -0.706", "H -1.877 1.817 -0.541", "H -2.312 0.276 -0.131", "H 2.533 0.060 2.184", "H -0.942 0.701 1.571", "H -0.721 -2.770 1.918"], "the reactants' complex": ["N 2.410 -0.066 -1.326", "Si 1.356 0.599 -0.195", "N 0.762 -0.853 0.735", "N 2.094 1.695 0.875", "O -0.031 1.264 -0.709", "Si -1.656 1.249 -0.936", "O -2.120 2.501 -1.882", "O -2.067 -0.075 -1.784", "O -2.382 1.389 0.513", "F -1.296 -0.049 2.320", "F -0.835 -2.182 -0.998", "O 0.607 1.439 3.479", "O 1.113 -2.467 -2.746", "O -2.395 -2.288 1.240", "H 3.103 0.514 -1.794", "H 2.123 -0.867 -1.900", "H 0.051 -0.584 1.459", "H 0.255 -1.513 0.091", "H 3.089 1.610 1.078", "H 1.822 2.676 0.824", "H -2.127 3.390 -1.497", "H -1.618 -0.934 -1.523", "H -1.992 0.852 1.269", "H 1.512 -1.375 1.200", "H 1.178 1.541 2.690", "H -0.149 0.902 3.141", "H 0.776 -2.164 -3.602", "H 0.342 -2.389 -2.127", "H -1.875 -2.322 0.407", "H -2.047 -1.490 1.698"], "saddle 1": ["N -0.602 -1.029 1.615", "Si -1.485 -0.916 0.026", "N -3.058 -0.510 0.489", "N -1.478 -2.340 -0.876", "O -0.606 0.212 -0.733", "Si 0.606 0.717 -1.697", "O 2.117 0.851 -1.026", "O 0.180 2.340 -1.722", "O 0.503 0.345 -3.300", "F 1.233 -1.440 -1.660", "F -0.258 1.392 2.523", "O -1.028 3.179 0.729", "O 2.263 1.516 1.756", "O 1.878 -2.170 0.740", "H -1.077 -1.623 2.303", "H 0.349 -1.433 1.460", "H -3.234 0.175 1.221", "H -3.816 -0.524 -0.191", "H -0.631 -2.565 -1.396", "H -2.028 -3.155 -0.622", "H 2.587 0.002 -1.034", "H 0.808 2.949 -2.134", "H 0.756 -0.580 -3.452", "H -0.470 -0.056 2.046", "H -0.608 2.902 -0.111", "H -0.747 2.498 1.392", "H 2.219 1.315 0.800", "H 1.319 1.476 2.060", "H 1.688 -1.921 -0.210", "H 2.620 -1.607 1.005"], "intermediate 1": ["N -0.799 -1.091 1.590", "Si -1.520 -0.914 -0.077", "N -3.113 -0.447 0.258", "N -1.525 -2.348 -0.968", "O -0.524 0.162 -0.739", "Si 0.788 0.569 -1.675", "O 0.720 0.437 -3.347", "O 1.467 -1.028 -1.512", "O 2.131 1.279 -0.928", "F 0.090 2.206 -1.813", "F -0.253 1.295 2.525", "O -0.912 3.073 0.684", "O 2.256 0.862 1.858", "O 1.956 -1.813 1.065", "H -1.360 -1.667 2.226", "H 0.149 -1.517 1.523", "H -3.805 -0.417 -0.487", "H -3.317 0.247 0.974", "H -0.699 -2.650 -1.477", "H -2.163 -3.114 -0.767", "H 0.383 1.236 -3.777", "H 2.271 -1.162 -2.032", "H 2.092 2.247 -0.941", "H -0.645 -0.133 2.040", "H -0.596 2.726 -0.171", "H -0.661 2.386 1.355", "H 2.257 1.051 0.895", "H 1.323 1.056 2.144", "H 2.179 -0.942 1.466", "H 1.831 -1.590 0.108"], "saddle 2": ["N 2.172 0.203 0.945", "Si 1.187 -0.967 0.164", "N 1.189 -0.442 -1.622", "N 1.907 -2.495 0.319", "O -0.344 -0.890 0.560", "Si -1.411 0.551 2.018", "O -2.187 -0.876 2.337", "O -1.804 1.411 0.685", "O 0.053 0.830 2.706", "F -0.319 1.757 -1.451", "F -2.309 1.427 3.099", "O 1.534 3.067 -0.125", "O -2.188 -1.770 -1.127", "O -2.113 0.391 -2.907", "H 3.077 -0.079 1.319", "H 2.215 1.157 0.572", "H 0.655 0.465 -1.689", "H 0.704 -1.116 -2.225", "H 1.356 -3.344 0.211", "H 2.887 -2.656 0.094", "H -1.781 -1.591 1.820", "H -1.214 1.413 -0.112", "H 0.864 0.583 2.193", "H 2.124 -0.303 -2.020", "H 0.810 2.610 -0.627", "H 1.123 3.335 0.709", "H -3.017 -1.787 -0.627", "H -1.499 -1.444 -0.474", "H -1.467 0.955 -2.422", "H -2.207 -0.395 -2.323"], "the products' complex": ["N 2.003 0.045 1.164", "Si 1.283 -1.064 0.040", "N 1.484 -0.083 -1.527", "N 2.169 -2.505 -0.109", "O -0.270 -1.286 0.235", "Si -1.312 1.679 1.913", "O 0.206 2.081 1.469", "O -2.401 2.461 1.008", "O -1.505 0.076 2.022", "F -2.239 2.129 -1.471", "F -1.575 2.245 3.406", "O 0.343 2.480 -1.345", "O -2.049 -0.516 -1.715", "O -1.344 -3.740 0.177", "H 2.149 -0.332 2.104", "H 2.879 0.487 0.873", "H 1.039 0.872 -1.483", "H 1.050 -0.570 -2.321", "H 3.187 -2.513 -0.112", "H 1.784 -3.316 -0.588", "H 0.899 1.346 1.419", "H -2.367 2.334 -0.003", "H -1.034 -0.497 1.319", "H 2.469 0.059 -1.785", "H -0.636 2.372 -1.497", "H 0.403 2.546 -0.370", "H -1.406 -0.780 -1.014", "H -2.130 0.465 -1.627", "H -2.132 -3.650 -0.379", "H -0.945 -2.828 0.196"]}, "run_times": ["search by a learned potential (OrbMol-v2) plus a model of solvation (30 atoms): 606 s on 32 vCPUs (AMD EPYC).", "convergence of saddles, with the descents to their ends, by B3LYP-D4 in C-PCM water, in PySCF, 4 runs (30 atoms): 658 to 1,607 s each on 16 vCPUs (AMD EPYC, Intel Xeon).", "relaxation of the lowest candidates by B3LYP-D4 in C-PCM water, in PySCF, 3 runs (30 atoms): 441 to 534 s each on 16 vCPUs (Intel Xeon).", "vibrations by B3LYP-D4 in C-PCM water, in PySCF, 5 runs (30 atoms): 561 to 970 s each on 32 vCPUs (AMD EPYC).", "def2-TZVPD single points in PySCF, in four functionals in SMD water, and in ωB97M-V also in C-PCM and a vacuum, 7 runs (30 atoms): 571 to 853 s each on 8 vCPUs (AMD EPYC, Intel Xeon).", "search by a learned potential (OrbMol-v2) plus a model of solvation, 3 runs (12 to 18 atoms): 99 to 333 s each on 16 vCPUs (AMD EPYC).", "relaxation of the lowest candidates by B3LYP-D4 in C-PCM water, in PySCF (18 atoms): 226 s on 8 vCPUs (Intel Xeon).", "vibrations by B3LYP-D4 in C-PCM water, in PySCF (18 atoms): 260 s on 16 vCPUs (Intel Xeon).", "relaxation of the lowest candidates by B3LYP-D4 in C-PCM water, in PySCF, 4 runs (2 to 12 atoms): 12 to 146 s each on 4 vCPUs (AMD EPYC).", "vibrations by B3LYP-D4 in C-PCM water, in PySCF, 4 runs (2 to 12 atoms): 7 to 191 s each on 4 vCPUs (AMD EPYC).", "search by a learned potential (OrbMol-v2) plus a model of solvation, 2 runs (2 to 8 atoms): 11 to 142 s each on 4 vCPUs (AMD EPYC).", "def2-TZVPD single points in PySCF, in four functionals in SMD water, and in ωB97M-V also in C-PCM and a vacuum, 5 runs (2 to 18 atoms): 11 to 283 s each on 4 vCPUs (AMD EPYC, Intel Xeon)."]}